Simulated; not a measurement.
{"formula": "CdO", "space_group": "Fm-3m", "property": "relaxed structure and ground state", "method": {"name": "HSEsol", "program": "dft", "in_general": "The crystal is relaxed with density functional theory in a plane-wave PAW code, using HSEsol, a hybrid of PBEsol with a quarter of exact exchange at short range, with spin. DFT starts from a learned potential's guess (PET-MAD or PET-OMat) where that lies near the starting structure, and from the starting structure too where the guess goes far. A few collinear magnetic orders are tried wherever a moment survives, and the relaxation keeps the starting symmetry unless such an order lowers it. All this is at 0 K, for perfectly ordered crystals, without zero-point energy, spin–orbit coupling, a Hubbard U or long-range dispersion forces. Here r²SCAN relaxes each crystal first and searches its magnetic orders. HSEsol then relaxes it again on a coarser k-mesh, and its energy is corrected to the usual mesh by the change that r²SCAN shows between the two. In HSE06, where we tested it, that leaves an error of about 2 meV per atom in an insulator, and up to 20 in a metal. Where both functionals give a crystal no moments and a gap of over 0.15 eV, and r²SCAN shows that the coarser mesh displaces its structure, that is corrected in the same way.", "caveats": ["HSEsol keeps HSE06's screening length, which HSE06's authors chose partly by its agreement with 13 solids' measured band gaps, and this crystal may have been among them."]}, "values": {"volume_Å3_per_atom": 12.61, "density_g_per_cm3": 8.45, "formation_energy_eV_per_atom": -1.091, "band_gap_eV": 0.88, "least_direct_gap_eV": 2.41, "magnetic_order": "none"}, "structure": {"cell": {"a": 4.656}, "sites": [["Cd", "4a", 0, 0, 0], ["O", "4b", 0.5, 0.5, 0.5]], "relaxed_in": "HSEsol", "starting_structure": "a measured one from the Crystallography Open Database", "before_relaxation": {"space_group": "Fm-3m", "cell": {"a": 4.696}, "sites": [["Cd", "4a", 0, 0, 0], ["O", "4b", 0.5, 0.5, 0.5]]}}, "measured": ["Measured at an unlisted temperature: a = 4.696 Å (Zhang, Physics and Chemistry of Minerals, 1999; COD 9006671). The relaxed volume is 2.5% smaller."], "notes_on_the_results": {"notes": ["Relaxed CdO: space group Fm-3m, 2 atoms in the primitive cell, 12.61 Å³ per atom, 8.45 g/cm³", "Neighbours: Cd has 6 O at 2.33 Å [CdO₆ octahedron]. O has 6 Cd at 2.33 Å. The shortest Cd–Cd distance is 3.29 Å.", "Formation energy: −1.091 eV per atom, from hcp Cd (space group P6_3/mmc) and O₂ molecules.", "Magnetism: no moments. No lower state with moments came from a search in r²SCAN.", "r²SCAN had relaxed the crystal to 13.03 Å³ per atom.", "Band gap (HSEsol): 0.88 eV, indirect, from L to Γ. The least direct gap is 2.41 eV, at Γ. On this structure r²SCAN's gap is 0.16 eV, and its least direct gap is 1.66 eV."]}, "run_times": {"this_calculation": ["r²SCAN single point, 7 runs (2 atoms): from 1 s (7×7×7 k-mesh, spin-polarised) to 6 s (20×20×20 k-mesh) on 4 vCPUs, summing to 14 s.", "r²SCAN relaxation, 2 runs (2 atoms, 3 steps): 2 s (9×9×9 k-mesh) and 5 s (20×20×20 k-mesh) on 4 vCPUs (Intel Xeon).", "HSEsol relaxation (2 atoms, 12×12×12 k-mesh, 4 steps): 2.6 min on 16 vCPUs (Intel Xeon).", "r²SCAN single point with band energies, 2 runs (2 atoms, 10×10×10 k-mesh): 2 s (bands at 5 k-points) and 4 s (bands at 145 k-points) on 4 vCPUs (Intel Xeon).", "HSEsol single point (2 atoms, 8×8×8 k-mesh): 9 s on 16 vCPUs (Intel Xeon).", "Together these used 46 vCPU-minutes."]}}